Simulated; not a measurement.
{"formula": "Mg2Ga", "space_group": "P-62c", "property": "Seebeck coefficient against doping and temperature", "of": {"carriers": "electrons"}, "method": {"name": "Boltzmann equation at a constant relaxation time, on HSE06's bands with spin–orbit coupling, as our own script fitted them to its levels and r²SCAN's", "program": "The DFT code and BoltzTraP2 26.3.1", "known_error": "In our tests on five undoped semimetals at 300 K, it had the wrong sign in two, and missed the measured coefficients by 8 to 79 μV/K, while it gave another, Fe₂VAl, a false gap of about 1 eV. In later tests with the DFT code on ScAs and WSi₂, whose bands overlap by over 1 eV, it had the right signs, and missed their small coefficients by up to 7 μV/K. Our only test on a doped crystal whose bands overlap by over 0.1 eV in r²SCAN was Cu₃SbSe₄, which is really a semiconductor, and there it missed measured coefficients by up to 370 μV/K."}, "notes": ["Each mass is that of one parabolic band with as many electrons and the same conductivity or Seebeck coefficient. Those are of the electrons alone, and count the undoped crystal's own among them.", "The values without an axis are for grains of all orientations side by side.", "While one sign of carrier conducts, the coefficient depends on how the relaxation time changes with energy, and not on its length. The second set of values has scattering in proportion to the density of states, which in doped crystals missed measurements by more, nearly always falling short, and sometimes had the wrong sign. Among undoped semimetals it had the measured sign in CoSi, NbP, NbAs, TaAs and ScAs, but on r²SCAN's bands not in Fe₂VAl.", "Doping only moves the Fermi level in the static crystal's bands, which is crude at 10²¹ per cm³. Phonon drag and polarons are left out, and whether the crystal can be so doped or so heated isn't calculated."], "caution": "Some of these results are doubtful; see the notes after them.", "structure": {"cell": {"a": 7.718, "c": 6.869}, "sites": [["Mg", "6g", 0.2777, 0, 0], ["Mg", "6h", 0.0219, 0.6269, 0.25], ["Ga", "2b", 0, 0, 0.25], ["Ga", "4f", "1/3", "2/3", 0.5347]], "relaxed_in": "r²SCAN", "starting_structure": "a measured one from the Crystallography Open Database"}, "values": {"seebeck_coefficient_microvolt_per_K": null}, "ground_state": {"method": "r²SCAN", "program": "dft", "energy_above_hull_meV_per_atom": 0, "magnetic_order": "none"}, "notes_on_the_results": {"notes": ["The fit to HSE06's levels misses by more than our check allows. The interpolation misses further points by about 35 meV, which is more than our check allows. So the figures are only a guide, and aren't counted as this crystal's values.", "The bands are r²SCAN's, corrected by a fit to HSE06's own levels at 60 k-points. Near the edges the fit misses a point that is left out of it by about 46 meV, on average.", "The bands have an overlap of 0.99 eV, against an overlap of 0.97 eV in r²SCAN with spin–orbit coupling. A narrow gap or an overlap can change much with the method, and these results with it.", "Within 0.3 eV of their bottom, the conduction bands have minima at a point near k = (0.45, 0, 0.5) (6 valleys) and at a point near k = (0.45, 0.1, 0.47) (12 valleys, 0.01 eV higher). Here k is in the reciprocal axes of the conventional cell. Near the valence band's top the fit misses one of HSE06's own levels by 38 meV. Valleys with a barrier of under 15 meV between them count as one.", "BoltzTraP2 interpolated the bands from 588 k-points that symmetry leaves distinct, and misses further points in and around the overlap by about 35 meV.", "If the real crystal has a gap, even HSE06 may leave it too narrow or closed, since the structure was relaxed without one, which can move the bonds that set it.", "The undoped crystal's own electrons and holes change the coefficient by 10 μV/K or more up to 10²¹ per cm³ at 300 K, up to 10²¹ at 600 K and up to 10²¹ at 900 K, and the second set's often at heavier doping and lower temperature too. Those values hang on the overlap, and on giving electrons and holes the same relaxation time.", "The undoped values hang on the overlap, and the coefficient above all on the assumption that electrons and holes have the same relaxation time.", "The highest power factor is sought among the dopings of 10¹⁷ to 10²¹ per cm³ that give the coefficient the carriers' own sign, and leave the Fermi level within 0.5 eV of the overlap. At 300, 600 and 900 K it is still rising at one of those limits. At 300, 600 and 900 K its coefficient is under 100 μV/K in size, so the carriers' own conduction of heat would leave a poor thermoelectric."]}, "run_times": {"this_property": ["r²SCAN+SOC single point with band energies, 14 runs (18 atoms, 162 k-points): from 30 s (bands at 6 k-points) to 87 s (bands at 61 k-points) on 16 vCPUs (AMD EPYC), summing to 15 min.", "Gaussian-process model of a hybrid's correction to the bands, 5 runs: 2 to 5 s each on 4 vCPUs (AMD EPYC), summing to 17 s.", "HSE06+SOC single point with band energies, 9 runs (18 atoms, 3×3×3 k-mesh, bands at 6 k-points, light settings): 3.1 to 3.8 min each on 32 vCPUs (AMD EPYC), summing to 32 min.", "BoltzTraP2, band interpolation and Boltzmann transport (18 atoms, 36 bands, 588 irreducible k-points): 28 s on 4 vCPUs (AMD EPYC).", "BoltzTraP2, band interpolation and search for valleys (18 atoms, 36 bands, 588 irreducible k-points): 18 s on 4 vCPUs (AMD EPYC).", "Together these used 21 vCPU-hours."]}}